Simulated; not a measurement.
{"formula": "SiC", "space_group": "F-43m", "property": "a dopant's or impurity's charge states, levels and formation energy", "of": {"defect": "Ge on C's site"}, "series": ["Guests on C's site in SiC (F-43m)", "Ge on C's site in different crystals"], "results": {"r²SCAN": {"method": {"name": "r²SCAN supercell at one k-point, searched from several starting structures in PBEsol, corrected for its size, and set against HSE06's band edges, with the energies of the states that are stable or nearly so from a larger supercell of 144 atoms", "program": "VASP 6.6.1 for the supercells and the alignment of the band edges, and our DFT code for the host's permittivities, gap in HSE06 and competing phases, with our own scripts for the search, the relaxations and the size correction", "known_error": "As it's run here, against 16 measured levels of s and p elements on a site (12 in Si or Ge), this method was 0.09 eV off on average, or 7% of the gap (34% at worst), where guessing mid-gap is 31% off. That passed our mark. It gave no value for 2 more. The tests of the method as it's run here weren't blind: the calculation, and our rules for which values count, were refined after results on those cases had been seen, though nothing was fitted to them. Formation energies were checked only for 8 interstitial 3d metals in Si, and were 0.43 eV (16%) from measured ones on average, and mostly too low.", "formation_energies": "They are VASP's, all lowered by 0.14 eV, which is our DFT code's difference from it on single points at a charge of 0, each with its own elements. That is because VASP's PAW files here are lighter."}, "values": {"host_band_gap_in_HSE06_eV": 2.23, "stable_charges": [1, 0], "further_charges_may_be_stable": true, "transition_levels": [{"charges": "+1/0", "above_valence_band_eV": 0.66, "below_conduction_band_eV": 1.57}], "formation_energy_with_fermi_level_at_valence_band_top_eV": {"+1": 3.4, "0": 4.06}, "formation_energy_with_fermi_level_in_mid_gap_eV": 4.06, "growth_for_these_energies": {"favours_the_defect": "most", "chemical_potentials_from_elements_at_0_K_eV": {"Ge": 0.0, "C": -0.59}, "in_equilibrium_with": ["elemental Ge", "elemental Si"]}, "unpaired_electrons": {"+1": 1, "0": 0}, "capture_of_a_carrier": {"charge_before": 1, "captures": "electron", "zero_phonon_line_eV": 1.57, "relaxation_energy_eV": 0.29, "mean_phonon_energy_meV": 85, "huang_rhys_factor": 3.4, "classical_barrier_to_nonradiative_capture_eV": 1.39, "emission_peak_if_radiative_eV": 1.27, "emission_width_at_300_K_eV": 0.39}}, "bader_charges": {"method": "Bader's partition of r²SCAN's density in our DFT code, on VASP's structures and spins, in units of e. They are usually much smaller than formal charges.", "by_the_cell's_charge": {"+2": {"guest": -1.5, "atom_that_it_replaces": -2.89, "nearest_neighbours": [{"element": "Si", "count": 4, "mean_charge": 2.69, "in_the_perfect_crystal": 2.89}]}, "+1": {"guest": -1.84, "atom_that_it_replaces": -2.89, "nearest_neighbours": [{"element": "Si", "count": 4, "mean_charge": 2.69, "in_the_perfect_crystal": 2.89}]}, "0": {"guest": -2.17, "atom_that_it_replaces": -2.89, "nearest_neighbours": [{"element": "Si", "count": 4, "mean_charge": 2.7, "in_the_perfect_crystal": 2.89}]}}}, "second_code": {"method": "Our DFT code repeated the stable states in r²SCAN as single points on VASP's structures and spins, with its own PAW files and its own energies of the elements. It then searched each for a lower electronic state, with the spin free and the atoms held. The structures, the band edges, any change in a larger supercell and any hydrogen-like estimate are taken from the first calculation, so those aren't checked.", "levels_above_valence_band": {"(+1/0)": {"VASP_eV": 0.66, "dft_eV": 0.64, "difference_as_percent_of_the_gap": -0.8}}, "formation_energy_from_the_elements_in_mid_gap": {"VASP_eV": 4.8, "dft_eV": 4.65, "difference_as_percent": -3.0}, "search_by_charge": {"+2": "It found no state more than 0.05 eV lower.", "+1": "It found no state more than 0.05 eV lower.", "0": "It found no state more than 0.05 eV lower."}}, "g0w0": {"method": "Our DFT code ran G₀W₀ from r²SCAN, without spin–orbit coupling, on the host's own cell, with a k-mesh of 6×6×6, and on the defect's closed shells, with the supercell's 72 sites and one k-point. A closed shell's quasiparticle gives the level with the atoms held, and our own code corrects that for the cell's size, taking its charge as a point. VASP's energy of the relaxation that follows is added where an electron leaves, and subtracted where one arrives. A level that takes several electrons at once is the mean of its steps. These levels weren't converged in the cell's size or checked against measurements, and a d or f level can depend strongly on the functional from which G₀W₀ starts.", "host's_gap_eV": 2.59, "levels": {"(+1/0)": {"r²SCAN's_level_as_percent_of_HSE06's_gap": 30, "G₀W₀'s_level_above_its_valence_band_eV": 0.49, "as_percent_of_its_gap": 19, "steps": [{"from_charge": 0, "to_charge": 1, "G₀W₀'s_level_with_the_atoms_held_eV": 0.31, "r²SCAN's_relaxation_energy_eV": 0.23, "change_in_a_larger_supercell_eV": -0.04}]}}}}, "HSE06": {"method": {"name": "HSE06 supercell at one k-point, with the atoms relaxed from where r²SCAN left them after a search in PBEsol, and corrected for its size, with r²SCAN's changes of energy in a larger supercell of 144 atoms", "program": "Our DFT code, after the semilocal runs in VASP 6.6.1, with our own scripts for the search, the relaxations and the size correction", "known_error": "As it's run here, against 18 measured levels of s and p elements on a site (13 in Si or Ge), this method was 0.08 eV off on average, or 9% of the gap (36% at worst), and mostly too high, where guessing mid-gap is 32% off. That passed our mark. The tests of the method as it's run here weren't blind: the calculation, and our rules for which values count, were refined after results on those cases had been seen, though nothing was fitted to them."}, "values": {"host_band_gap_eV": 2.23, "stable_charges": [2, 1, 0], "transition_levels": [{"charges": "+2/+1", "above_valence_band_eV": 0.01, "below_conduction_band_eV": 2.22}, {"charges": "+1/0", "above_valence_band_eV": 0.43, "below_conduction_band_eV": 1.79}], "capture_of_a_carrier": {"charge_before": 1, "captures": "electron", "zero_phonon_line_eV": 1.79, "relaxation_energy_eV": 0.37, "mean_phonon_energy_meV": 85, "huang_rhys_factor": 4.3, "classical_barrier_to_nonradiative_capture_eV": 1.4, "emission_peak_if_radiative_eV": 1.43, "emission_width_at_300_K_eV": 0.43}}}, "DD-RSH-CAM": {"method": {"name": "DD-RSH-CAM supercell at one k-point, with the atoms relaxed from where r²SCAN left them after a search in PBEsol, and corrected for its size, with r²SCAN's changes of energy in a larger supercell of 144 atoms", "program": "Our DFT code, after the semilocal runs in VASP 6.6.1, with our own scripts for the search, the relaxations and the size correction", "known_error": "As it's run here, against 16 measured levels of s and p elements on a site (13 in Si or Ge), this method was 0.10 eV off on average, or 10% of the gap (42% at worst), and mostly too high, where guessing mid-gap is 31% off. That passed our mark. It gave no value for 2 more. The tests of the method as it's run here weren't blind: the calculation, and our rules for which values count, were refined after results on those cases had been seen, though nothing was fitted to them."}, "values": {"host_band_gap_eV": 2.44, "stable_charges": [2, 1, 0], "transition_levels": [{"charges": "+2/+1", "above_valence_band_eV": 0.19, "below_conduction_band_eV": 2.26}, {"charges": "+1/0", "above_valence_band_eV": 0.61, "below_conduction_band_eV": 1.84}], "capture_of_a_carrier": {"charge_before": 1, "captures": "electron", "zero_phonon_line_eV": 1.84, "relaxation_energy_eV": 0.37, "mean_phonon_energy_meV": 84, "huang_rhys_factor": 4.4, "classical_barrier_to_nonradiative_capture_eV": 1.46, "emission_peak_if_radiative_eV": 1.47, "emission_width_at_300_K_eV": 0.43}}}}, "agreement": "The functionals r²SCAN, HSE06 and DD-RSH-CAM agree that this defect can turn positive (a donor level), but not on its charges: in r²SCAN it is stable at a charge of +1 and 0; in HSE06 and DD-RSH-CAM at +2, +1 and 0. A level counts here however deep it is, and needn't dope the crystal. In r²SCAN a state at a disputed charge isn't counted, so that difference may not be real. Further charges may be stable in r²SCAN. Of the levels that can be compared, (+1/0) differs most: r²SCAN, HSE06 and DD-RSH-CAM put it 30%, 19% and 25% of the way up their gaps, and differ by 11% of the gap. These results aren't independent: the hybrids start from r²SCAN's structures and spins, or from each other's, and try no other charge, and r²SCAN takes HSE06's band edges.", "formation_energy_from_the_elements_in_mid_gap": {"about": "The guest comes from its element at 0 K, and any atom that it replaces returns to its own, so no compound limits their chemical potentials. The Fermi level is in the middle of HSE06's gap, and each method has its own lowest charge there. The elements have r²SCAN's structures and magnetic orders in each method, but for weak moments and moves worth under 0.05 eV, and any change that r²SCAN found in a larger supercell is added in each. Unless it's noted otherwise, the r²SCAN and rev-vdW-DF2 values are VASP's, shifted by our DFT code's difference from it on single points in r²SCAN. The HSE06 value comes from the same code and supercells as its levels, with no dispersion forces. The rev-vdW-DF2 value comes from single points in VASP on r²SCAN's structures and spins, at each charge within 0.5 eV of the lowest in r²SCAN. HSE06's and rev-vdW-DF2's formation energies haven't been checked against measurements.", "r²SCAN": {"program": "VASP, shifted towards our DFT code", "charge": 0, "energy_eV": 4.65}, "HSE06": {"program": "our DFT code", "charge": 0, "energy_eV": 4.55, "by_charge_with_fermi_level_at_valence_band_top_eV": {"+2": 4.11, "+1": 4.12, "0": 4.55}}, "rev-vdW-DF2": {"program": "VASP, shifted towards our DFT code", "charge": 0, "energy_eV": 4.61}, "agreement": {"on_the_sign": "they agree", "spread_eV": 0.1, "spread_as_percent_of_the_mean_size": 2}}, "explaining_quantities": {"about": "These are for the first supercell, and the charges that came out stable, except those whose energy is only an estimate. Each functional relaxes from the last one's structure, and stops once it's predicted to gain under 8 meV more (16 in r²SCAN, after its first step), so distances may be a few hundredths of an Å off its own minimum, or still the last one's. One k-point can split bonds that should be equal, by as much as 6% for a soft centre in a narrow gap, and so a splitting of that size doesn't show a real distortion. A guest's move off its site may be false too. Orbitals are Kohn–Sham ones at the supercell's one k-point, which misses the band edges, and count from that functional's own valence-band top with no correction for the cell's charge, so they aren't transition levels. The nearest atoms needn't all be bonded.", "host_band_edges_on_r²SCAN's_structure_with_the_mean_potentials_aligned": {"r²SCAN": {"valence_band_top_eV": 0.0, "conduction_band_bottom_eV": 1.72}, "HSE06": {"valence_band_top_eV": -0.49, "conduction_band_bottom_eV": 1.74}}, "host_static_permittivity_in_r²SCAN_principal_values": [9.9, 9.9, 9.9], "r²SCAN": {"moments_and_shares": "within VASP's atomic spheres", "nearest_atoms_of_the_replaced_atom_Å": {"Si": [1.89, 1.89, 1.89, 1.89]}, "by_charge": {"+2": {"is_settled": false, "nearest_atoms_Å": {"Si": [2.18, 2.19, 2.24, 2.24]}, "guest_off_its_site_Å": 0.03, "largest_move_of_a_host_atom_Å": 0.34, "the_cell's_moment_μB": 2, "moment_on_the_guest_μB": 0.37, "highest_filled_orbital": {"eV": 0.0, "percent_on_the_guest": 15}, "lowest_empty_orbital": {"eV": 0.31, "percent_on_the_guest": 30}}, "+1": {"nearest_atoms_Å": {"Si": [2.16, 2.17, 2.17, 2.24]}, "guest_off_its_site_Å": 0.05, "largest_move_of_a_host_atom_Å": 0.31, "the_cell's_moment_μB": 1, "moment_on_the_guest_μB": 0.18, "highest_filled_orbital": {"eV": 0.1, "percent_on_the_guest": 18}, "lowest_empty_orbital": {"eV": 0.5, "percent_on_the_guest": 28}}, "0": {"nearest_atoms_Å": {"Si": [2.17, 2.17, 2.17, 2.17]}, "guest_off_its_site_Å": 0.0, "largest_move_of_a_host_atom_Å": 0.29, "the_cell's_moment_μB": 0, "highest_filled_orbital": {"eV": 0.29, "percent_on_the_guest": 24}, "lowest_empty_orbital": {"eV": 2.36, "percent_on_the_guest": 6}}}}, "HSE06": {"moments_and_shares": "Hirshfeld's and Voronoi's, in our DFT code", "nearest_atoms_of_the_replaced_atom_Å": {"Si": [1.89, 1.89, 1.89, 1.89]}, "by_charge": {"+2": {"nearest_atoms_Å": {"Si": [2.2, 2.21, 2.27, 2.28]}, "guest_off_its_site_Å": 0.04, "largest_move_of_a_host_atom_Å": 0.37, "the_cell's_moment_μB": 2, "moment_on_the_guest_μB": 0.49, "highest_filled_orbital": {"eV": 0.01, "percent_on_the_guest": 11}, "lowest_empty_orbital": {"eV": 0.88, "percent_on_the_guest": 24}}, "+1": {"nearest_atoms_Å": {"Si": [2.18, 2.18, 2.19, 2.26]}, "guest_off_its_site_Å": 0.05, "largest_move_of_a_host_atom_Å": 0.32, "the_cell's_moment_μB": 1, "moment_on_the_guest_μB": 0.24, "highest_filled_orbital": {"eV": 0.12, "percent_on_the_guest": 13}, "lowest_empty_orbital": {"eV": 1.06, "percent_on_the_guest": 23}}, "0": {"no_atom_moved_in_this_functional": true, "nearest_atoms_Å": {"Si": [2.17, 2.17, 2.17, 2.17]}, "guest_off_its_site_Å": 0.0, "largest_move_of_a_host_atom_Å": 0.29, "the_cell's_moment_μB": 0, "highest_filled_orbital": {"eV": 0.29, "percent_on_the_guest": 17}, "lowest_empty_orbital": {"eV": 2.89, "percent_on_the_guest": 2}}}}, "DD-RSH-CAM": {"moments_and_shares": "Hirshfeld's and Voronoi's, in our DFT code", "nearest_atoms_of_the_replaced_atom_Å": {"Si": [1.89, 1.89, 1.89, 1.89]}, "by_charge": {"+2": {"nearest_atoms_Å": {"Si": [2.2, 2.21, 2.28, 2.28]}, "guest_off_its_site_Å": 0.04, "largest_move_of_a_host_atom_Å": 0.37, "the_cell's_moment_μB": 2, "moment_on_the_guest_μB": 0.49, "highest_filled_orbital": {"eV": 0.01, "percent_on_the_guest": 12}, "lowest_empty_orbital": {"eV": 1.21, "percent_on_the_guest": 24}}, "+1": {"nearest_atoms_Å": {"Si": [2.18, 2.19, 2.2, 2.26]}, "guest_off_its_site_Å": 0.05, "largest_move_of_a_host_atom_Å": 0.33, "the_cell's_moment_μB": 1, "moment_on_the_guest_μB": 0.24, "highest_filled_orbital": {"eV": 0.14, "percent_on_the_guest": 18}, "lowest_empty_orbital": {"eV": 1.38, "percent_on_the_guest": 23}}, "0": {"no_atom_moved_in_this_functional": true, "nearest_atoms_Å": {"Si": [2.17, 2.17, 2.17, 2.17]}, "guest_off_its_site_Å": 0.0, "largest_move_of_a_host_atom_Å": 0.29, "the_cell's_moment_μB": 0, "highest_filled_orbital": {"eV": 0.3, "percent_on_the_guest": 17}, "lowest_empty_orbital": {"eV": 3.12, "percent_on_the_guest": 2}}}}}, "structure": {"host": {"relaxed_in": "r²SCAN", "relaxed_by": "our DFT code", "cell": {"a": 4.357}, "sites": [["Si", "4a", 0, 0, 0], ["C", "4c", 0.25, 0.25, 0.25]], "starting_structure": "a measured one from the Crystallography Open Database"}, "defect_in_r²SCAN": {"supercell_vectors_Å": [[0.0, -4.357, 8.713], [8.713, 0.0, 4.357], [-4.357, 8.713, 0.0]], "the_16_nearest_atoms_from_the_guest_by_charge_Å": {"+2, not settled": [["Si", 1.28, 1.2, -1.29], ["Si", -1.29, 1.21, 1.28], ["Si", -1.29, -1.31, -1.28], ["Si", 1.28, -1.32, 1.28], ["C", 0.0, 2.18, 2.21], ["C", 2.22, 2.18, 0.0], ["C", -0.01, 2.18, -2.23], ["C", -2.23, 2.19, 0.0], ["C", 2.21, -0.02, 2.21], ["C", -2.22, -0.02, -2.21], ["C", 0.0, -2.25, -2.21], ["C", 2.21, -2.25, -0.01], ["C", -0.01, -2.25, 2.22], ["C", -2.22, -2.24, 0.01], ["C", 2.24, -0.04, -2.25], ["C", -2.25, -0.04, 2.25]], "+1": [["Si", 1.21, 1.22, -1.31], ["Si", 1.22, -1.31, 1.22], ["Si", -1.31, 1.23, 1.22], ["Si", -1.31, -1.29, -1.29], ["C", 2.19, -0.03, 2.19], ["C", -0.03, 2.2, 2.19], ["C", 2.2, 2.19, -0.03], ["C", 2.21, -0.03, -2.26], ["C", -0.03, -2.24, -2.23], ["C", 2.21, -2.27, -0.03], ["C", -2.25, -2.23, -0.01], ["C", -2.27, -0.02, 2.21], ["C", -0.04, -2.26, 2.22], ["C", -0.03, 2.21, -2.27], ["C", -2.25, -0.02, -2.24], ["C", -2.27, 2.22, -0.03]], "0": [["Si", -1.26, -1.25, -1.25], ["Si", -1.25, 1.26, 1.25], ["Si", 1.25, 1.25, -1.25], ["Si", 1.25, -1.25, 1.25], ["C", 2.23, 0.0, -2.24], ["C", -2.23, 0.01, 2.24], ["C", -2.24, -2.23, 0.0], ["C", 0.0, 2.24, 2.23], ["C", -0.01, -2.24, -2.23], ["C", 2.24, 2.23, -0.01], ["C", 2.23, -2.24, 0.0], ["C", 2.24, 0.0, 2.23], ["C", 0.0, -2.23, 2.24], ["C", -2.24, 2.24, 0.0], ["C", 0.0, 2.24, -2.24], ["C", -2.24, 0.0, -2.24]]}}}, "notes": {"on all the methods": ["Charges from +4 to −2 were calculated, in a supercell of 72 atoms whose images lie 9.7 Å apart. There, at one mean-value k-point, away from Γ, VASP relaxed 38 defect structures with PBEsol, and then, with r²SCAN, the best at each charge that the defect held. A relaxation stops, often at its first step in the second functional, once it is predicted to gain under 4 meV more in the first or 8 meV in the second (16 after its first step), and that gain is counted. One that runs out of steps may have up to 50 meV left. The size correction (after Kumagai and Oba) uses a static permittivity of 9.9. Of the structures in PBEsol, 16 began from random distortions, at charges of +3, +2, +1 and 0. Where PBEsol left other forms near the best there, the lowest few were relaxed in r²SCAN too. That stage found no clearly lower state that is counted.", "An electron that might trap itself beside it wasn't sought.", "Only the nearest neighbours are listed, so longer bonds may be left out.", "Every value leaves out spin–orbit coupling, which in r²SCAN hardly changes the host's gap.", "The host was relaxed with its symmetry kept. On a coarser k-mesh that both codes took, VASP's gap with the supercell's PAW files differs from our DFT code's in HSE06 by +0.004 eV (+0.2%), and in DD-RSH-CAM by +0.025 eV (+1.0%).", "DD-RSH-CAM's share of exact exchange comes from the electronic permittivity in r²SCAN, and wasn't made self-consistent. Fitted to the screening in the random-phase approximation on r²SCAN's bands, its inverse range is 1.45 Å⁻¹.", "The search can still miss a lower structure. In 91 settled defects of a random sample, twelve further random starting structures at each charge that they held lowered the least energy at some Fermi level by over 0.1 eV in 11, in r²SCAN's first supercell. The median of those falls was 0.4 eV (17% of the gap), and the largest 1.9 eV. Counting unstable charges too, 27 of 424 states fell by over 0.1 eV. This record's values include no such further random structures.", "To scale any error here, 0.1 eV is 4.5% of this crystal's gap in HSE06. The tests and other runs of ours that the methods' notes cite mostly used earlier builds of the programs."], "on r²SCAN": ["Aligned by the mean electrostatic potential, HSE06's valence-band top lies 0.49 eV below r²SCAN's, and its conduction-band bottom 0.01 eV above r²SCAN's, whose gap is 1.72 eV with the supercell's settings. Unless it is said below, a deep level stays put while those edges move, so its depth changes by that edge's shift.", "With r²SCAN, VASP also relaxed the states that are stable or nearly so in a larger supercell, of 144 atoms whose images lie 12.7 Å apart, and corrected them likewise. That changed their energies by −0.09 eV at +2, −0.02 eV at +1 and −0.06 eV at 0. The results include those changes, while the structures and the relaxation that follows a capture are the first cell's. Any other charge takes the change of the nearest one that was repeated. Counting from the valence-band top, the first cell alone gave (+2/+1) at 0.18 eV; (+1/0) at 0.70 eV. Not all of that is settled.", "It isn't clear whether one of its orbitals shifts with a band edge from r²SCAN to HSE06, which leaves its level (+2/+1) unsettled.", "At a charge of 0, it has 4 Si at 2.17 Å, where C had 4 Si at 1.89 Å. At a charge of +1, with one unpaired electron, it has 4 Si at 2.16 to 2.24 Å, where C had 4 Si at 1.89 Å. At a charge of +2, with two unpaired electrons, it has 4 Si at 2.18 to 2.24 Å, where C had 4 Si at 1.89 Å.", "At a charge of +1 the defect can capture an electron from the conduction-band bottom, which frees 1.57 eV. The atoms then move, by 0.7 amu^½ Å in mass-weighted distance, and give 0.29 eV to phonons, so the emission peaks at 1.27 eV. Of that relaxation, 0.10 eV is the correction for the cell's size, mostly for the ions' polarisation beyond it. The motion and its forces are only those within the cell. By the forces that set off that motion, the phonons' mean energy is 85 meV, and so the Huang–Rhys factor is 3.4. That makes the band 0.37 eV wide at half its height in the cold, and 0.39 eV at 300 K. The two states' parabolas cross 1.4 eV up, which is the classical barrier to capture without light. Any error in HSE06's gap passes into these energies. Stiff modes rule the phonons' mean energy, so the Huang–Rhys factor is a lower bound. In our tests of an earlier version of this method in GaN, emission peaks were 0.15 to 0.9 eV too low, or 4 to 26% of its gap.", "The energy at a charge of +2 turns on whether one of its orbitals shifts with a band edge from r²SCAN to HSE06, so neither that nor its levels are settled. Whether a charge more positive than +1 is stable isn't known, since that turns on an energy that this method can't give.", "These numbers aren't settled, and are only for information. With the Fermi level at the valence-band top, the formation energy came out at 5.06 eV at a charge of +4, 3.46 eV at +3 and 3.15 eV at +2. Counted from the valence-band top, the runs put the level (+2/+1) at 0.25 eV.", "The supercell's shape and volume were held, and the strain around this Ge reaches its images, so the formation energies may be too high or too low.", "The chemical potentials rest on energies at 0 K in r²SCAN, by our DFT code, of the elements, the host and any competing phases, each relaxed within its symmetry and searched for lower magnetic states in small cells. Those phases were picked from lists of known and predicted crystals by earlier calculations and learned potentials' estimates, so one may have been missed. Unmeasured cells that seem to be only the host with a little of the guest weren't counted."], "on HSE06": ["Our DFT code then relaxed the perfect cell and six of the defect's structures in HSE06, on the same lattice. The perfect cell's atoms hardly moved. The valence-band top is the perfect cell's highest level, moved by HSE06's step from its k-point to the true top, and the gap of 2.2 eV is HSE06's by our DFT code.", "At each structure's end our DFT code searched for a lower electronic state, with the net spin free. The atoms were held in that search, so it can miss a state that is lower only once they have moved. For the states that count it found none more than 0.03 eV lower.", "With r²SCAN, VASP also relaxed the states that are stable or nearly so in a larger supercell, of 144 atoms whose images lie 12.7 Å apart, and corrected them likewise. That changed their energies by −0.09 eV at +2, −0.02 eV at +1 and −0.06 eV at 0. HSE06 wasn't run in that cell, and its energies at those charges are given the same changes. Any other charge takes the change of the nearest one that was repeated.", "As the Fermi level rises through the gap, the defect's charge goes from +2 to +1, then 0. (+2/+1) lies 0.01 eV above the valence-band top and 2.22 eV below the conduction-band bottom. (+1/0) lies 0.43 eV above the valence-band top and 1.79 eV below the conduction-band bottom. No negative state was found to be stable in the gap.", "Counting from the valence-band top, the study from r²SCAN's energies, in the same gap, has (+2/+1) at 0.25 eV; (+1/0) at 0.66 eV. Not all of that study's levels are settled.", "At a charge of 0, it has 4 Si at 2.17 Å, where C had 4 Si at 1.89 Å. At a charge of +1, with one unpaired electron and 38% of the atoms' spin on one Ge and one Si, it has 4 Si at 2.18 to 2.26 Å, where C had 4 Si at 1.89 Å. At a charge of +2, with two unpaired electrons, it has 4 Si at 2.20 to 2.28 Å, where C had 4 Si at 1.89 Å.", "The defect's own relaxation in HSE06 gained 0.09 eV at +4, 0.04 eV at +3, 0.03 eV at +2, 0.21 eV at +1 and 0.00 eV at 0.", "At a charge of +1 the defect can capture an electron from the conduction-band bottom, which frees 1.79 eV. The atoms then move, by 0.8 amu^½ Å in mass-weighted distance, and give 0.37 eV to phonons, so the emission peaks at 1.43 eV. Of that relaxation, 0.10 eV is the correction for the cell's size, mostly for the ions' polarisation beyond it. The motion and its forces are only those within the cell. By the forces that set off that motion, the phonons' mean energy is 85 meV, and so the Huang–Rhys factor is 4.3. That makes the band 0.41 eV wide at half its height in the cold, and 0.43 eV at 300 K. The two states' parabolas cross 1.4 eV up, which is the classical barrier to capture without light. Any error in HSE06's gap passes into these energies. Stiff modes rule the phonons' mean energy, so the Huang–Rhys factor is a lower bound. This hybrid's light, as it's calculated here, wasn't checked against measurement.", "That near the valence-band top, and at so high a charge, (+2/+1) may not lie in the gap at all, given the error of the correction for the cell's size."], "on DD-RSH-CAM": ["Our DFT code then relaxed the perfect cell and six of the defect's structures in DD-RSH-CAM, on the same lattice. The perfect cell's atoms hardly moved. The valence-band top is the perfect cell's highest level, moved by DD-RSH-CAM's step from its k-point to the true top, and the gap of 2.4 eV is DD-RSH-CAM's by our DFT code. DD-RSH-CAM's share of exact exchange falls from 100% at short range to 15% at long range, which is the inverse of the crystal's electronic permittivity, and is half way between at 0.3 Å.", "At each structure's end our DFT code searched for a lower electronic state, with the net spin free. The atoms were held in that search, so it can miss a state that is lower only once they have moved. For the states that count it found none more than 0.03 eV lower.", "With r²SCAN, VASP also relaxed the states that are stable or nearly so in a larger supercell, of 144 atoms whose images lie 12.7 Å apart, and corrected them likewise. That changed their energies by −0.09 eV at +2, −0.02 eV at +1 and −0.06 eV at 0. DD-RSH-CAM wasn't run in that cell, and its energies at those charges are given the same changes. Any other charge takes the change of the nearest one that was repeated.", "As the Fermi level rises through the gap, the defect's charge goes from +2 to +1, then 0. (+2/+1) lies 0.19 eV above the valence-band top and 2.26 eV below the conduction-band bottom. (+1/0) lies 0.61 eV above the valence-band top and 1.84 eV below the conduction-band bottom. No negative state was found to be stable in the gap.", "Counting from the valence-band top, the study from r²SCAN's energies, in HSE06's gap of 2.2 eV, has (+2/+1) at 0.25 eV; (+1/0) at 0.66 eV. That puts (+2/+1) 1.97 eV and (+1/0) 1.57 eV below HSE06's conduction-band bottom. Not all of that study's levels are settled.", "At a charge of 0, it has 4 Si at 2.17 Å, where C had 4 Si at 1.89 Å. At a charge of +1, with one unpaired electron and 38% of the atoms' spin on one Ge and one Si, it has 4 Si at 2.18 to 2.26 Å, where C had 4 Si at 1.89 Å. At a charge of +2, with two unpaired electrons, it has 4 Si at 2.20 to 2.28 Å, where C had 4 Si at 1.89 Å.", "The defect's own relaxation in DD-RSH-CAM gained 0.10 eV at +4, 0.04 eV at +3, 0.04 eV at +2, 0.20 eV at +1 and 0.00 eV at 0.", "At a charge of +1 the defect can capture an electron from the conduction-band bottom, which frees 1.84 eV. The atoms then move, by 0.8 amu^½ Å in mass-weighted distance, and give 0.37 eV to phonons, so the emission peaks at 1.47 eV. Of that relaxation, 0.10 eV is the correction for the cell's size, mostly for the ions' polarisation beyond it. The motion and its forces are only those within the cell. By the forces that set off that motion, the phonons' mean energy is 84 meV, and so the Huang–Rhys factor is 4.4. That makes the band 0.41 eV wide at half its height in the cold, and 0.43 eV at 300 K. The two states' parabolas cross 1.5 eV up, which is the classical barrier to capture without light. Any error in DD-RSH-CAM's gap passes into these energies. Stiff modes rule the phonons' mean energy, so the Huang–Rhys factor is a lower bound. This hybrid's light, as it's calculated here, wasn't checked against measurement.", "That near the valence-band top, and at so high a charge, (+2/+1) may not lie in the gap at all, given the error of the correction for the cell's size."]}, "run_times": ["HSE06 single point, with a search for lower states, in our DFT code (72 atoms): 85 s on 8 vCPUs (AMD EPYC).", "HSE06 relaxation, with a search for lower states, in our DFT code (72 atoms): 34 s on 8 vCPUs (AMD EPYC).", "HSE06 band edges of the host in our DFT code (2 atoms): 5 s on 16 vCPUs (AMD EPYC).", "HSE06 relaxation, with a search for lower states, in our DFT code, 6 runs (72 atoms): 10 to 26 s each on one H200.", "DD-RSH-CAM single point, with a search for lower states, in our DFT code (72 atoms): 107 s on 8 vCPUs (AMD EPYC).", "DD-RSH-CAM relaxation, with a search for lower states, in our DFT code (72 atoms): 48 s on 8 vCPUs (AMD EPYC).", "DD-RSH-CAM band edges of the host in our DFT code (2 atoms): 7 s on 16 vCPUs (AMD EPYC).", "DD-RSH-CAM relaxation, with a search for lower states, in our DFT code, 6 runs (72 atoms): 21 to 41 s each on one H200.", "HSE06 single point, with a search for lower states, in our DFT code (72 atoms): 12 s on one H200.", "DD-RSH-CAM single point, with a search for lower states, in our DFT code (72 atoms): 11 s on one H200.", "HSE06 single point of a reference in our DFT code, 2 runs (2 to 4 atoms): 16 to 22 s each on 8 vCPUs (AMD EPYC).", "r²SCAN single point, with a search for lower states, in our DFT code, 4 runs (72 atoms): 36 to 121 s each on 8 vCPUs (AMD EPYC, Intel Xeon).", "r²SCAN single point of a reference in our DFT code, 2 runs (2 to 4 atoms): 4 s each on 8 vCPUs (AMD EPYC).", "G₀W₀ of the host in our DFT code (2 atoms): 5 s on 16 vCPUs (AMD EPYC).", "G₀W₀ of a doped supercell in our DFT code (72 atoms): 18 s on 16 vCPUs (AMD EPYC)."]}